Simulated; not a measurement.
{"formula": "Ti4NbMn5", "space_group": "P4/mmm", "property": "plasma frequency and Fermi velocity", "method": {"name": "r²SCAN", "program": "The DFT code and BoltzTraP2 26.3.1", "known_error": "In our tests on 28 metals, its plasma frequencies missed the measured ones by 13% in the median and were mostly too high, most of all in the magnets Fe and FeSn, at 1.7 and 2.6 times the measured."}, "notes": ["BoltzTraP2 interpolated the bands from 366 irreducible k-points. The sums over the Fermi surface are at 300 K, without spin–orbit coupling. The plasma frequency is Drude's, unscreened. All electrons are taken to have one mean free path λ, which isn't calculated. Correlations that make electrons heavier are left out.", "These are the figures of the magnetic order that is given, and can change much with that order.", "The remaining notes are on the crystal's structure and ground state.", "r²SCAN can give a metal moments that are too large, or that the real one lacks, and can choose the wrong order."], "caution": "The crystal's structure or ground state is in some doubt; see the notes after the results.", "values": {"plasma_frequency_eV": 4.07, "rms_fermi_velocity_1e5_m_per_s": 3.44, "resistivity_times_mean_free_path_1e-16_ohm_m2": 11.1, "lowest_plasma_frequency_eV": 2.69, "highest_plasma_frequency_eV": 4.61, "resistivity_times_mean_free_path_along_best_axis_1e-16_ohm_m2": 8.45, "resistivity_times_mean_free_path_along_worst_axis_1e-16_ohm_m2": 29.4, "spin_polarisation_of_current_percent": -35}, "structure": {"cell": {"a": 3.028, "c": 15.204}, "sites": [["Ti", "2g", 0, 0, 0.1946], ["Ti", "2g", 0, 0, 0.4043], ["Nb", "1a", 0, 0, 0], ["Mn", "1d", 0.5, 0.5, 0.5], ["Mn", "2h", 0.5, 0.5, 0.1004], ["Mn", "2h", 0.5, 0.5, 0.3]], "relaxed_in": "r²SCAN", "starting_structure": "a calculated one from the Alexandria database"}, "ground_state": {"method": "r²SCAN", "program": "dft", "energy_above_hull_meV_per_atom": 18, "magnetic_order": "ferrimagnetic", "kind_of_order_is_decided_in_this_method": false}, "notes_on_the_results": {"notes": ["The plasma frequency is 4.61 eV in the ab plane and 2.69 along c, with a root mean square of 4.07.", "The resistivity times λ is 8.45 × 10⁻¹⁶ Ω m² in the ab plane and 29.4 along c, with a harmonic mean of 11.1.", "The mean plasma frequency is 2.32 eV for the majority spin and 3.34 eV for the minority spin, which add in squares. In these sums the two spins have 0.13 and 0.61 states per eV and atom, with root-mean-square velocities of 4.69 and 3.11 × 10⁵ m/s. With one relaxation time, the current's spin polarisation is 35%, in favour of the minority spin.", "The remaining notes are on the crystal's structure and ground state.", "The magnetic order is undecided, since the lowest states are too close to rank with confidence."]}, "run_times": {"this_property": ["r²SCAN single point with band energies, 5 runs (10 atoms, 676 k-points, spin-polarised): from 17 s (bands at 63 k-points) to 36 s (bands at 320 k-points) on 16 vCPUs (AMD EPYC), summing to 2.3 min.", "BoltzTraP2, band interpolation and Boltzmann transport, 3 runs (10 atoms, 22 bands): from 6 s (63 irreducible k-points) to 8 s (366 irreducible k-points) on 4 vCPUs (AMD EPYC), summing to 22 s.", "Together these used 38 vCPU-minutes."]}}